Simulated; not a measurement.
{"title": "the first reaction of F₂ near the Ge–H end group's bond of (*Ge)₂(*GeH)GeH, on Ge(100)-(2×1), with one H on each dimer atom", "sort": "an etchant's first reaction at a bond", "process": "chemical etching, by neutral molecules or atoms in a vacuum, with no ions, light or solvent", "equation": "the surface + F₂(g) → F (on a further Ge43) + F (on its neighbour H73), with the surface's Ge49–H73 (the named bond) parted, which frees HF", "notation": "A star marks an atom that is bound to the rest of the solid, a dot a dangling bond, and (g) one molecule or atom in the gas.", "surface": "Ge(100)-(2×1), with one H on each dimer atom.", "molecules": ["F₂, fluorine"], "method": {"slab": "The slab was cut from the bulk crystal, with 7 atomic layers and an H-capped back. The lowest 2 layers and their H are held. For this record DFT relaxed all but the 32 held atoms of the slab's 80 (Ge₅₆H₂₄), in a periodic cell of 11.31 by 11.31 Å at 90° (1.28 nm²) that is 27.5 Å high. The cell's sides and the held atoms' places were set beforehand, with our DFT code, another plane-wave PAW code.", "dft": "Plane-wave PAW DFT in VASP 6.6.1, with a cutoff of 500 eV, a 2×2 mesh of k-points shifted from Γ by 0.5 and 0.5 of a step, Gaussian smearing of 0.01 eV and a dipole correction. Each gas is one molecule in a box, at the same cutoff. The PAW datasets are VASP's F_GW_new, Ge_GW, Ge_d and H_GW, whose projectors are applied in real space on slabs. Of an element's two, the one with the d shell as valence is for its atoms in the bonds that the search named, those that leave, those bound to N, O or F before the step, and a gas's. Structures were converged on r²SCAN+rVV10's own forces, to 0.045 eV/Å unless a doubt says otherwise, by our optimiser, in which a learned potential only chooses the next point. Each energy is then a single point from a fresh start, with its total moment held at a whole number. Where a closed shell on a slab had orbitals that polarise easily, or a narrow gap, a start with opposed moments was tried too, and a triplet if that won, if the gap was narrow or, in r²SCAN+rVV10, if one atom had filled and empty levels close together. A molecule with a small gap was tried at other total moments. Other methods began from r²SCAN+rVV10's moments, and on a slab kept an open shell's total. The lowest state is given, and that search can miss a lower one. The values in HSE06-D3(BJ), rev-vdW-DF2 and RPBE are such single points on r²SCAN+rVV10's structures, and not those methods' own minima or saddles. RPBE has no dispersion term, so can put a state that dispersion binds, as it does a large adsorbed molecule, far too high. Short launches in RPBE start each run, seed its spins, and print the charges of r²SCAN+rVV10's orbitals, which they then hold still. Their energies and forces, of which VASP can warn, aren't used. HSE06's exact exchange is on VASP's coarser grid (PRECFOCK = Fast), which by an estimate puts about 1% of such cases off by 0.02 to 0.05 eV, or over 10% of a small value.", "search": "Paths were searched with the potential PET-MAD (PET-MAD-S 1.6, learned from r²SCAN without spin), with D3(BJ) added. From 3 choices of reacting atoms it relaxed 80 poses with the bonds half made, tried to climb from 16 of them to saddles, and drove the bonds from 10 other starts, and found 10 paths, repeats included. The choices were of these sorts: end on; side on. One of the lowest paths was then tried in DFT. A lower path, or another reaction altogether, may exist. Any barrier between the gas and the path's start wasn't searched for in DFT. Beside those counts, a second search from 40 new starts, with another learned potential, offered DFT no further path. Paths that begin after some other reaction were refused.", "zero_point_terms": "They are harmonic, from the vibrations of 8 atoms at and around the reacting bonds, with all the others held. DFT's are from central differences of 0.03 Å, which soften the turning of an X–H, so that a free H₂'s or HF's reads up to about 200i cm⁻¹. "}, "known_errors": ["Where 17 saddles from the same search were set against experiments, mostly for small molecules on silicon and metals, r²SCAN+rVV10's energy from the gas was off by 0.38 eV on average (70% of their mean size), and too low in 16. Against seven measured activation energies of eliminations from silanes, halodisilanes and germanes in the gas, r²SCAN+rVV10 with zero-point terms was off by 0.18 eV on average (8%), and missed our mark on the changes between like reactions (0.28 eV off, or about 100% of their mean size). On those molecules ωB97M-V (7%) and CCSD(T) (5%) met our marks. The highest step of one atom's removal didn't predict the measured activation energies of eight whole etches of Si and SiO₂, and missed our mark. Three of those, all by halogens or their atoms, had a stage for which no path to a stable product was found, and the other five were off by 0.8 eV on average (about 80%). These checks, and any counts of repeated searches, are from calculations in our DFT code, another code. The quickest 26 of 28 steps that were searched afresh in both codes had the same sort of outcome, though in one a search found only a part of the path. Their r²SCAN+rVV10 barriers and other energies differed by a mean 0.018 eV (under 2%), and by at most 0.05 eV but for two reaction energies (0.13 and 0.28 eV), whose searches probably found different products. The other 2 weren't compared.", "In a random 44 steps with a whole barrier, a harder search from another seed moved that by a mean 0.04 eV (3%), and lowered no highest saddle by over 0.05 eV, but in two it found only a barrier 0.3 or 0.5 eV (5 or 48%) higher. Of eight with a partial or stray path, it lowered one by 1.05 eV (75% of those barriers' mean). Of 11 with no barrier, it gave a saddle in one. ", "Energies are electronic ones, extrapolated to no smearing, with no zero-point, thermal or entropy terms and no spin–orbit coupling. They hold for this slab and coverage, and the slab's size wasn't varied for this case.", "Only this bond was searched, so the etchant may react more easily at another. "], "reacting_bonds": {"mechanism_searched": "A search for the cleavage of just this bond found no path from the whole etchant and surface. So this one asked only for one F–F bond's parting beside it, and the equation tells what followed. A further try then did find a path for that cleavage, which has a record of its own.", "how_the_search_began": "side on", "bonds_to_break": ["F81–F82"], "pairs_that_the_search_drew_together": ["Ge49–F81", "H73–F82"], "bonds_free_to_break_or_stay": ["Ge49–H73"]}, "outcome": "No barrier was found along this path. DFT followed it downhill to the reacted state. It starts 0.07 eV below the reactants apart, with the gas's nearest atom 2.7 Å from one of the surface's.", "values": [{"quantity": "barrier from the path's start to its end", "definition": "No saddle was found, in r²SCAN+rVV10. The other methods didn't test that.", "eV": {"r²SCAN+rVV10": 0.0}}, {"quantity": "reaction energy", "definition": "The energy of the path's end less that of the reactants apart. It's negative where the step releases energy. The product is the minimum in which this path ends, and may not be the lowest.", "eV": {"r²SCAN+rVV10": -4.42, "HSE06-D3(BJ)": -4.3, "rev-vdW-DF2": -4.47, "RPBE": -4.04}, "agreement": "The slab's 3 methods with dispersion agree on the sign, and span 0.17 eV, or 4% of r²SCAN+rVV10's value. RPBE, without dispersion, has the same sign as r²SCAN+rVV10.", "zero_point_term_to_add_eV": {"r²SCAN+rVV10": 0.07}}], "states": {"about": "All of these are r²SCAN+rVV10's, unless a key names another method. An atom's number is its place in the cell, and a bonded neighbour is any atom within about 1.3 times the sum of the covalent radii, which at a saddle can be a mere contact. Energies count from the surface before the step, with any arriving gas far away. Stiff vibrations are the harmonic ones above 1300 cm⁻¹, of the atoms around the reacting bonds alone. A slab's gap and edges are those of the whole thin slab at its k-points, surface states and underside included, so they aren't the material's own. Those points omit Γ, so they can overstate even the slab's gap, and serve only to compare states. Where a molecule has no bound empty level, its LUMO is a state of its box. The dipole is the whole cell's, and is positive where its positive end is on top. Bader's charges are left out where their basins were doubtful, and on a slab with covalent bonds between like atoms, where their signs can mislead. Hirshfeld's are on another scale, and are usually several times smaller. ", "in_order": [{"state": "the surface before the step", "is": "a minimum", "lengths_Å": {"Ge49–H73": 1.54}, "stiff_vibrations_per_cm": [2051, 2076], "bonded_neighbours_Å": {"Ge49": "H73 1.54, Ge41 2.45, Ge42 2.45, Ge52 2.50", "H73": "Ge49 1.54"}, "hirshfeld_charges_e": {"Ge49": 0.06, "H73": -0.06}, "gap_eV": {"r²SCAN+rVV10": 1.39, "HSE06-D3(BJ)": 1.74}, "band_edges_from_the_vacuum_eV": {"r²SCAN+rVV10": {"highest_filled": -4.92, "lowest_empty": -3.54}, "HSE06-D3(BJ)": {"highest_filled": -5.11, "lowest_empty": -3.36}}, "dipole_e_Å": -0.02}, {"state": "the arriving gas", "is": "a molecule of F₂", "lengths_Å": {"F81–F82": 1.4}, "bonded_neighbours_Å": {"F81": "F82 1.40", "F82": "F81 1.40"}, "hirshfeld_charges_e": {"F81": 0.0, "F82": 0.0}, "homo_lumo_gap_eV": {"r²SCAN+rVV10": 4.66, "HSE06-D3(BJ)": 7.13}}, {"state": "the path's start", "is": "no minimum, but the point from which DFT's free relaxation began, as the potential's search placed it", "energy_eV": -0.07, "lengths_Å": {"F81–F82": 1.45, "Ge49–F81": 4.22, "H73–F82": 4.13, "Ge49–H73": 1.54}}, {"state": "the path's end", "is": "a minimum", "energy_eV": -4.42, "lengths_Å": {"F81–F82": 4.25, "Ge49–F81": 2.59, "H73–F82": 4.8, "Ge49–H73": 2.95}, "stiff_vibrations_per_cm": [2089, 3777], "bonded_neighbours_Å": {"Ge49": "Ge42 2.41, Ge41 2.42, Ge52 2.50", "H73": "F81 0.93", "F81": "H73 0.93", "F82": "Ge43 1.88"}, "hirshfeld_charges_e": {"Ge49": 0.15, "H73": 0.18, "F81": -0.15, "F82": -0.3}, "gap_eV": {"r²SCAN+rVV10": 0.71, "HSE06-D3(BJ)": 1.06}, "dipole_e_Å": -0.07, "other_bonds_since_the_reactants": "Ge43–F82 and H73–F81 formed"}]}, "structures": {"about": "Positions in Å of the reacting groups and the atoms that hold them, with the vacuum along +z. The minima and saddles are r²SCAN+rVV10's. The slab is periodic in its plane, so two bonded atoms may be printed a cell apart.", "the path's start": "Ge41 4.33 4.16 14.04; Ge42 7.15 6.99 14.03; Ge43 4.16 9.98 14.03; Ge49 6.19 5.13 15.31; Ge52 7.96 3.36 15.30; H73 5.81 5.52 16.75; F81 5.45 6.45 19.24; F82 5.25 6.78 20.64", "the path's end": "Ge41 4.27 4.15 13.92; Ge42 7.18 7.09 14.00; Ge43 4.41 9.73 14.52; Ge49 6.28 5.05 14.92; Ge52 8.03 3.29 15.24; H73 4.49 4.25 17.11; F81 5.23 4.79 17.27; F82 5.44 8.76 15.77"}, "run_times": ["search for the step's paths with the learned potential PET-MAD and D3(BJ), 2 runs (82 atoms): 777 to 4,371 s each on 16 vCPUs (AMD EPYC).", "starts for a second search with the learned potential PET-MAD and D3(BJ), 2 runs (82 atoms): 279 to 361 s each on 8 vCPUs (AMD EPYC).", "searches for saddles and their ends with a learned potential, and not DFT, 2 runs (82 atoms): 85 to 263 s each on one shared H100.", "search for the lowest product with the learned potential PET-MAD and D3(BJ) (82 atoms): 129 s on 16 vCPUs (AMD EPYC).", "first guesses at the step's saddles with the learned potential PET-MAD and D3(BJ) (82 atoms): 305 s on 16 vCPUs (AMD EPYC).", "relaxations with a learned potential, and not DFT (80 atoms): 24 s on one shared H100.", "checks of the proposed structures with the learned potential PET-MAD and D3(BJ) (82 atoms): 36 s on 8 vCPUs (AMD EPYC).", "search for open lines to the bond with the learned potential PET-MAD and D3(BJ) (82 atoms): 737 s on 16 vCPUs (AMD EPYC).", "single points of a molecule or a capped cluster in HSE06-D3(BJ), ωB97M-V, r²SCAN+rVV10, in a triple-zeta basis, in PySCF, 5 runs (2 to 16 atoms): 6 to 158 s each on 8 vCPUs (AMD EPYC, Intel Xeon).", "CCSD(T) of a molecule or a capped cluster in a triple-zeta basis, with MP2 in a quadruple-zeta one, in PySCF, 3 runs (14 to 16 atoms): 367 to 1,162 s each on 16 vCPUs (AMD EPYC, Intel Xeon).", "CCSD(T) of a molecule or a capped cluster in a triple-zeta basis, with MP2 in a quadruple-zeta one, in PySCF, 2 runs (2 atoms): 6 to 7 s each on 8 vCPUs (AMD EPYC, Intel Xeon)."]}